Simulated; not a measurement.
{"formula": "Bi14MoO24", "space_group": "P1", "property": "dielectric response", "method": {"name": "r²SCAN perturbation theory, at 0 K", "program": "dft", "known_error": "In our tests of r²SCAN on salts of Pb or Bi, without spin–orbit coupling, the static permittivity was typically 17% from the measured one and up to 68% (12 crystals), and no electronic permittivity under 10 was compared with a measurement."}, "notes": ["r²SCAN can greatly overstate the polar distortion of a salt of Pb or Bi, and the frequencies and the static permittivity may then be well off.", "The indices and the reflectance, at normal incidence, hold well below the gap and above the vibrations, and the polarisability is by Clausius and Mossotti's relation. A single permittivity is a mean over directions, and the single index and the reflectance follow from the mean electronic permittivity. The principal indices are listed lowest first, and the birefringence is their spread.", "Tensors have x along a and y in the plane of a and b, and a Born tensor is that of the atom at its site's listed position, with a row for each direction of the field. An element's sites are numbered in the structure's order.", "The listed frequencies are harmonic, at Γ and transverse, with each degenerate set given once. Stability away from Γ wasn't calculated.", "The static permittivity is for a cell that keeps its shape, so it leaves out any part from a piezoelectric strain.", "The remaining notes are on the crystal's structure and ground state.", "With spin–orbit coupling a gap in r²SCAN is usually too narrow, so it needn't be nearer the real one than the gap without."], "caution": "Some of these results are doubtful; see the notes after them.", "values": {"static_permittivity": 25.9, "electronic_permittivity": 5.18, "ionic_permittivity": 20.8, "refractive_index": 2.28, "principal_refractive_indices": [2.268, 2.272, 2.291], "birefringence": 0.022, "reflectance_below_the_gap": 0.152, "electronic_polarisability_Å3_per_formula_unit": 92.5, "static_permittivity_tensor": [[24.2, 0.9, 1.1], [0.9, 27.2, 1.7], [1.1, 1.7, 26.4]], "electronic_permittivity_tensor": [[5.16, 0, 0.01], [0, 5.15, 0.02], [0.01, 0.02, 5.24]], "born_charges_e": [{"site": "Bi1", "mean": 4.13, "tensor": [[3.46, 0.19, 0.81], [0.15, 4.53, 0.14], [1.07, 0.63, 4.39]]}, {"site": "Bi2", "mean": 3.79, "tensor": [[3.14, 0.24, 0.05], [0.54, 3.73, 0], [-0.02, 0.08, 4.52]]}, {"site": "Bi3", "mean": 4.25, "tensor": [[4.26, -0.28, 0.15], [0.3, 4.26, -0.05], [0.16, -0.08, 4.23]]}, {"site": "Bi4", "mean": 3.93, "tensor": [[4.49, -0.21, 0.22], [-0.32, 3.18, -0.91], [0.52, -1.15, 4.13]]}, {"site": "Bi5", "mean": 3.78, "tensor": [[3.59, -0.62, 0], [-0.65, 3.16, 0.04], [-0.12, -0.04, 4.58]]}, {"site": "Bi6", "mean": 4.04, "tensor": [[3.87, 0.34, -0.98], [0.21, 4.49, -0.21], [-0.81, -0.5, 3.76]]}, {"site": "Bi7", "mean": 4.0, "tensor": [[4.49, 0.07, -0.35], [0.11, 3.56, 1.12], [-0.78, 1.13, 3.94]]}, {"site": "Bi8", "mean": 4.01, "tensor": [[4.39, -0.23, -0.26], [-0.31, 3.74, 1.08], [-0.53, 0.92, 3.89]]}, {"site": "Bi9", "mean": 3.89, "tensor": [[3.27, 0.12, -1.14], [0.05, 4.57, -0.38], [-1.18, -0.62, 3.83]]}, {"site": "Bi10", "mean": 4.23, "tensor": [[4.31, -0.07, -0.19], [0.4, 3.78, -0.06], [-0.09, 0.05, 4.59]]}, {"site": "Bi11", "mean": 3.92, "tensor": [[4.45, -0.24, 0.3], [-0.3, 3.7, -1.02], [0.63, -0.89, 3.6]]}, {"site": "Bi12", "mean": 4.43, "tensor": [[4.42, -0.32, 0.21], [0.28, 4.39, 0.11], [0.1, 0.1, 4.48]]}, {"site": "Bi13", "mean": 4.21, "tensor": [[3.88, 0.15, -0.06], [0.13, 4.13, 0.22], [0.08, 0.02, 4.63]]}, {"site": "Bi14", "mean": 3.88, "tensor": [[3.63, 0.26, 1.11], [0.24, 4.32, 0.29], [0.98, 0.58, 3.71]]}, {"site": "Mo", "mean": 4.41, "tensor": [[4.41, 0.2, 0.11], [-0.32, 4.33, 0.05], [0.02, 0.08, 4.49]]}, {"site": "O1", "mean": -2.71, "tensor": [[-2.32, 0.27, 0.23], [0.04, -2.7, -0.16], [0.2, -0.24, -3.1]]}, {"site": "O2", "mean": -2.6, "tensor": [[-2.51, -0.02, -0.23], [-0.27, -2.25, -0.31], [-0.2, -0.12, -3.03]]}, {"site": "O3", "mean": -2.59, "tensor": [[-3.06, 1.06, 0], [1.32, -2.47, -0.05], [-0.06, -0.02, -2.22]]}, {"site": "O4", "mean": -2.58, "tensor": [[-2.79, 0.02, 0.82], [-0.04, -2.28, 0.3], [0.98, 0.08, -2.67]]}, {"site": "O5", "mean": -2.63, "tensor": [[-2.37, 0.3, -0.29], [0.11, -2.64, 0.09], [-0.23, 0.22, -2.89]]}, {"site": "O6", "mean": -2.57, "tensor": [[-2.57, -0.01, 0.18], [-0.31, -2.24, 0.23], [0.22, 0.14, -2.89]]}, {"site": "O7", "mean": -2.0, "tensor": [[-3.19, -0.82, 1.11], [-0.56, -1.22, 0.33], [0.92, 0.31, -1.58]]}, {"site": "O8", "mean": -2.63, "tensor": [[-2.79, -0.04, -0.81], [-0.06, -2.29, -0.2], [-1.01, -0.03, -2.8]]}, {"site": "O9", "mean": -2.66, "tensor": [[-2.57, -1.34, 0.13], [-0.99, -3.1, -0.12], [0.17, -0.03, -2.31]]}, {"site": "O10", "mean": -2.62, "tensor": [[-2.24, -0.12, -0.35], [-0.1, -2.96, 0.78], [-0.18, 0.97, -2.67]]}, {"site": "O11", "mean": -2.58, "tensor": [[-2.29, -0.04, -0.25], [-0.09, -2.83, 0.75], [-0.03, 0.96, -2.63]]}, {"site": "O12", "mean": -2.15, "tensor": [[-1.25, -0.95, -0.05], [-0.71, -3.76, -0.82], [-0.07, -0.85, -1.45]]}, {"site": "O13", "mean": -2.16, "tensor": [[-1.43, -0.11, -0.22], [0.07, -1.43, -0.14], [-0.01, -0.11, -3.63]]}, {"site": "O14", "mean": -2.58, "tensor": [[-2.47, -1.34, 0.04], [-1.05, -3.06, 0], [0.05, 0.01, -2.21]]}, {"site": "O15", "mean": -2.1, "tensor": [[-2.78, 1.31, -0.65], [1.67, -2.04, 0.67], [-0.72, 0.59, -1.47]]}, {"site": "O16", "mean": -2.56, "tensor": [[-2.75, 0.02, -0.75], [0.01, -2.26, -0.25], [-1.0, -0.12, -2.66]]}, {"site": "O17", "mean": -2.74, "tensor": [[-2.76, 0.05, 0], [-0.43, -2.41, 0.18], [0.21, 0.23, -3.05]]}, {"site": "O18", "mean": -2.61, "tensor": [[-2.33, 0.43, -0.23], [-0.07, -2.56, 0.19], [-0.07, 0.29, -2.96]]}, {"site": "O19", "mean": -2.69, "tensor": [[-2.86, -0.06, 0.84], [-0.11, -2.44, 0.12], [0.98, -0.07, -2.78]]}, {"site": "O20", "mean": -2.66, "tensor": [[-3.11, 1.0, -0.06], [1.35, -2.58, 0.02], [0.01, -0.07, -2.3]]}, {"site": "O21", "mean": -2.65, "tensor": [[-2.6, -0.03, -0.04], [-0.41, -2.38, -0.28], [-0.25, -0.24, -2.98]]}, {"site": "O22", "mean": -2.58, "tensor": [[-2.27, 0.45, 0.25], [-0.06, -2.52, -0.06], [0.19, -0.21, -2.95]]}, {"site": "O23", "mean": -2.61, "tensor": [[-2.36, 0.2, 0.17], [0.07, -2.67, -0.84], [-0.09, -1.03, -2.8]]}, {"site": "O24", "mean": -2.64, "tensor": [[-2.4, 0.18, 0.15], [0.11, -2.76, -0.83], [-0.02, -1.0, -2.75]]}], "infrared_active_frequencies_cm-1": [23, 30, 32, 41, 44, 45, 55, 56, 58, 61, 62, 64, 65, 66, 68, 69, 70, 71, 74, 74, 76, 77, 91, 92, 94, 96, 97, 98, 101, 102, 105, 107, 114, 115, 117, 119, 125, 126, 127, 130, 132, 134, 136, 137, 143, 152, 159, 160, 166, 170, 188, 193, 200, 202, 205, 210, 213, 214, 234, 238, 244, 249, 261, 273, 274, 277, 280, 281, 285, 287, 290, 294, 295, 298, 307, 309, 314, 317, 323, 328, 331, 336, 340, 351, 378, 379, 414, 420, 430, 431, 435, 445, 451, 469, 471, 474, 489, 489, 499, 505, 509, 514, 530, 548, 599, 604, 611, 614, 615, 625, 809, 816, 826, 899], "permittivity_that_each_adds": [0.81, 0.34, 0.62, 0.49, 0.09, 0.44, 0.55, 0.05, 0.49, 0.94, 0.5, 0.05, 0.05, 0.23, 0.38, 0.03, 0.08, 0.04, 0.39, 0.02, 0.24, 0.34, 0.01, 0.01, 0.16, 0.08, 0.19, 0.06, 0.08, 0.15, 0.1, 0.01, 0.33, 0.25, 0.28, 0.16, 0.12, 0.19, 0.03, 0.03, 0.05, 0.28, 0.29, 0.25, 0.03, 0.07, 0.4, 0.44, 0.03, 0.03, 1.16, 1.05, 1.43, 1.52, 0.17, 0.01, 0.01, 0.03, 0.07, 0.76, 0.02, 0.38, 0.0, 0.18, 0.06, 0.04, 0.41, 0.25, 0.05, 0.14, 0.07, 0.05, 0.09, 0.0, 0.01, 0.01, 0.01, 0.01, 0.02, 0.07, 0.08, 0.08, 0.12, 0.01, 0.01, 0.02, 0.03, 0.0, 0.01, 0.0, 0.01, 0.01, 0.0, 0.16, 0.15, 0.08, 0.03, 0.03, 0.0, 0.0, 0.0, 0.0, 0.0, 0.0, 0.11, 0.16, 0.05, 0.01, 0.03, 0.13, 0.05, 0.04, 0.04, 0.0], "other_optical_frequencies_cm-1": [], "highest_polar_longitudinal_frequency_cm-1": 899}, "structure": {"cell": {"a": 8.767, "b": 8.793, "c": 10.585, "alpha": 65.77, "beta": 65.8, "gamma": 89.85}, "sites": [["Bi", "1a", 0, 0, 0], ["Bi", "1a", 0.0249, 0.4947, 0.6617], ["Bi", "1a", 0.1157, 0.9342, 0.3539], ["Bi", "1a", 0.1979, 0.4081, 0.9973], ["Bi", "1a", 0.25, 0.8349, 0.6611], ["Bi", "1a", 0.3368, 0.339, 0.3229], ["Bi", "1a", 0.4061, 0.8055, 0.0034], ["Bi", "1a", 0.5345, 0.7504, 0.318], ["Bi", "1a", 0.5992, 0.2128, -0.0007], ["Bi", "1a", 0.6788, 0.7156, 0.6681], ["Bi", "1a", 0.745, 0.1459, 0.3212], ["Bi", "1a", 0.8145, 0.6225, 0.9784], ["Bi", "1a", 0.9042, 0.0591, 0.6675], ["Bi", "1a", 0.942, 0.5545, 0.3175], ["Mo", "1a", 0.4839, 0.3031, 0.6315], ["O", "1a", 0.0099, 0.8743, 0.8229], ["O", "1a", 0.0727, 0.5807, 0.816], ["O", "1a", 0.0896, 0.399, 0.4183], ["O", "1a", 0.1386, 0.7688, 0.1698], ["O", "1a", 0.1646, 0.0316, 0.5088], ["O", "1a", 0.226, 0.7328, 0.5081], ["O", "1a", 0.2713, 0.209, 0.6973], ["O", "1a", 0.2882, 0.2733, 0.1709], ["O", "1a", 0.3545, 0.6484, 0.9067], ["O", "1a", 0.4717, 0.9462, 0.1619], ["O", "1a", 0.4674, 0.6065, 0.1565], ["O", "1a", 0.4873, 0.4663, 0.6887], ["O", "1a", 0.581, 0.3951, 0.4268], ["O", "1a", 0.5886, 0.9032, 0.4164], ["O", "1a", 0.5984, 0.1497, 0.7002], ["O", "1a", 0.645, 0.2733, 0.1527], ["O", "1a", 0.711, 0.8171, 0.8247], ["O", "1a", 0.769, 0.516, 0.8177], ["O", "1a", 0.7994, 0.7841, 0.1472], ["O", "1a", 0.8468, 0.1549, 0.9057], ["O", "1a", 0.8663, 0.9766, 0.5079], ["O", "1a", 0.9229, 0.6742, 0.5084], ["O", "1a", 0.9603, 0.0917, 0.1755], ["O", "1a", 0.9832, 0.4619, 0.1449]], "relaxed_in": "r²SCAN", "starting_structure": "a calculated one from the Materials Project"}, "ground_state": {"method": "r²SCAN", "program": "dft", "energy_above_hull_meV_per_atom": 0, "magnetic_order": "none"}, "notes_on_the_results": {"notes": ["Of the 20.8 that the ions add to the mean permittivity, 1.52 comes from the vibration at 202 cm⁻¹ (kinetic energy 72% O and 28% Bi). The lowest vibration that adds 0.1 or more is at 23 cm⁻¹ (70% O and 27% Bi), and adds 0.81. The polar vibrations' mean frequency, weighted by what each adds and taken over inverse squares, is 67 cm⁻¹.", "The lowest optical vibration's kinetic energy is 70% O and 27% Bi, and the highest one's 100% O.", "The lowest vibration at Γ, at 23 cm⁻¹, is too near zero to tell whether the crystal would distort.", "The remaining notes are on the crystal's structure and ground state.", "The ground state's band edges weren't searched for again with spin–orbit coupling, so its gap with that may be too wide.", "Without spin–orbit coupling, a wide gap in r²SCAN of an oxide of Bi is typically within about 10% of the measured edge of absorption."]}, "run_times": {"this_property": ["r²SCAN DFPT Γ-point phonons, permittivity and Born charges with their ground state (39 atoms, 3×3×3 k-mesh, further k-points of its own for the field's response): 16 min on 16 vCPUs (Intel Xeon)."]}}